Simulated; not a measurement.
{"formula": "Li2Ti2NiPdGa2", "space_group": "P-4m2", "property": "orbital make-up of the electronic states", "method": {"name": "r²SCAN, with Löwdin's projections of the states", "program": "our DFT code", "known_error": "In our tests on 61 crystals, our DFT code and VASP agreed within 0.05 eV on a centre and 1 point on a share nine times in ten, but another choice of orbitals often changes a share by 10 to 60% of itself, and typically moves a centre by 0.1 eV, or by 0.3 for an early metal's d and 0.7 for a metal's p."}, "notes": ["Our DFT code projects the states on free atoms' orbitals, made orthogonal by Löwdin's method, and our own script averages over energy, so counts and shares are approximate.", "A shell's centre is the mean energy of the middle 80% of its filled states, over all its element's atoms, and its marks are the means around their 10% and 90% points. Its count includes its share of the bonds, so a formally empty shell has one too.", "Energies are from the valence-band top, and states are counted down to −12 eV, or −17 for Ti 3d, Ga 4s and Ga 4p. A shell may have gaps between its marks, so its centre is a mean and needn't be a level. Weight in a distant band can pull a mark far out, and the centre too.", "The shares of the highest filled and the lowest empty state are means over any states that are degenerate with them. Those within 0.3 eV can differ, since a flatter band nearby can outweigh that state.", "The rest of the states lies in shells that aren't named, such as most elements' outer s, or in no orbital, as between the atoms. Most metals' empty p shells aren't projected on, so their neighbours' counts and shares take in part of that weight.", "The remaining notes are on the crystal's structure and ground state.", "In an intermetallic compound, boride, carbide or silicide of a transition metal, the gap in r²SCAN can be too wide as well as too narrow."], "values": {"filled_shells": {"Ti 3d": {"electrons_per_atom": 2.9, "centre_eV": -1.49, "lower_mark_eV": -4.4, "upper_mark_eV": -0.2}, "Ni 3d": {"electrons_per_atom": 8.8, "centre_eV": -2.19, "lower_mark_eV": -2.9, "upper_mark_eV": -1.2}, "Pd 4d": {"electrons_per_atom": 9.1, "centre_eV": -3.87, "lower_mark_eV": -4.7, "upper_mark_eV": -2.6}, "Ga 4s": {"electrons_per_atom": 1.2, "centre_eV": -6.75, "lower_mark_eV": -8.0, "upper_mark_eV": -2.8}, "Ga 4p": {"electrons_per_atom": 2.9, "centre_eV": -2.35, "lower_mark_eV": -4.6, "upper_mark_eV": -0.5}}, "shares_within_0.3_eV_of_the_valence_band_top_percent": {"Ti 3d": 65, "Ga 4p": 18, "Ni 3d": 9, "Pd 4d": 2, "the rest": 6}, "shares_within_0.3_eV_of_the_conduction_band_bottom_percent": {"Ti 3d": 57, "Ni 3d": 21, "Ga 4p": 10, "Pd 4d": 5, "the rest": 6}, "shares_of_the_highest_filled_state_percent": {"Ti 3d": 79, "Ga 4p": 12, "Ni 3d": 3, "the rest": 5}, "shares_of_the_lowest_empty_state_percent": {"Ti 3d": 52, "Ni 3d": 28, "Ga 4p": 10, "Pd 4d": 4, "the rest": 6}}, "structure": {"cell": {"a": 4.21, "c": 6.022}, "sites": [["Li", "1a", 0, 0, 0], ["Li", "1c", 0.5, 0.5, 0.5], ["Ti", "2g", 0, 0.5, 0.2376], ["Ni", "1b", 0.5, 0.5, 0], ["Pd", "1d", 0, 0, 0.5], ["Ga", "2g", 0, 0.5, 0.7596]], "relaxed_in": "r²SCAN", "starting_structure": "a calculated one from the Open Quantum Materials Database"}, "ground_state": {"method": "r²SCAN", "program": "our DFT code", "energy_above_hull_meV_per_atom": 5, "magnetic_order": "none"}, "run_times": {"this_property": ["Our DFT code, r²SCAN single point with density of states (8 atoms, 245 k-points, 1,521-point k-mesh for the density of states): 23 s on 4 vCPUs (AMD EPYC)."]}}